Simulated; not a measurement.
{"formula": "Ba5Ge2As", "space_group": "I4/mcm", "property": "electric field gradients and quadrupole couplings", "method": {"name": "r²SCAN", "program": "dft", "known_error": "In our tests on 74 crystals, none a known magnet or with a U, 83 quadrupole couplings lay typically 10% from the measured ones, but small ones can be far off, and in four salts with nearly degenerate d orbitals Fe's Mössbauer splittings were mostly 1.6 to 3 times too large."}, "notes": ["The gradients are for atoms at rest. Vzz is the tensor's principal value of largest size. A coupling is the size of eQVzz/h, for the isotope's tabulated quadrupole moment Q (Stone, IAEA, INDC(NDS)-0833, 2021). A site's number counts its element's sites in the structure's order.", "The gradients are those of the magnetic state, whose order, uneven filling of the orbitals or slight distortion can give a site a gradient or an asymmetry that the structure's symmetry forbids. Where it makes a site's atoms differ, the largest is given. An NQR line leaves out the hyperfine field of that order, which would split it.", "The remaining notes are on the crystal's structure and ground state.", "r²SCAN can give a metal moments that are too large, or that the real one lacks, and can choose the wrong order."], "caution": "The crystal's structure or ground state is in some doubt; see the notes after the results.", "values": {"sites": {"Ba1": {"Vzz_1e21_V_per_m2": 14.8, "asymmetry": 0.0, "isotope": "137Ba", "quadrupole_coupling_size_MHz": 84.6, "highest_NQR_line_MHz": 42.3}, "Ba2": {"Vzz_1e21_V_per_m2": 5.07, "asymmetry": 0.13, "isotope": "137Ba", "quadrupole_coupling_size_MHz": 29.0, "highest_NQR_line_MHz": 14.5}, "Ge": {"Vzz_1e21_V_per_m2": 11.7, "asymmetry": 0.2, "isotope": "73Ge", "quadrupole_coupling_size_MHz": 55.5, "highest_NQR_line_MHz": 9.23}, "As": {"Vzz_1e21_V_per_m2": 4.33, "asymmetry": 0.0, "Vzz_axis": "along c (towards a neighbouring Ba)", "isotope": "75As", "quadrupole_coupling_size_MHz": 32.5, "highest_NQR_line_MHz": 16.3}}}, "structure": {"cell": {"a": 8.668, "c": 15.87}, "sites": [["Ba", "4c", 0, 0, 0], ["Ba", "16l", 0.176, 0.676, 0.1445], ["Ge", "8h", 0.3917, 0.8917, 0], ["As", "4a", 0, 0, 0.25]], "relaxed_in": "r²SCAN", "starting_structure": "a calculated one from the Alexandria database"}, "ground_state": {"method": "r²SCAN", "program": "dft", "energy_above_hull_meV_per_atom": 36, "magnetic_order": "ferromagnetic", "kind_of_order_is_decided_in_this_method": false}, "notes_on_the_results": {"notes": ["By Löwdin's projections, As's p orbital along the axis of Vzz holds 1.31 electrons, and the two across it 1.35 each on average. These counts move charge from anions to cations, so they compare only between sites with like neighbours, and to about 0.03 electron. In our tests an imbalance of under 0.2 electron followed the gradient poorly.", "The remaining notes are on the crystal's structure and ground state.", "The magnetic order is undecided, since a rougher run with opposed spins, which are slight within the atomic spheres, ended near or below parallel spins and wasn't followed up."]}, "run_times": {"this_property": ["r²SCAN single point with electric field gradients (16 atoms, 75 k-points, spin-polarised): 25 s on 16 vCPUs (AMD EPYC).", "r²SCAN single point (16 atoms, 75 k-points, spin-polarised): 32 s on 16 vCPUs (AMD EPYC).", "Together these used 15 vCPU-minutes."]}}